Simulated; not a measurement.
{"formula": "MgGeN2", "space_group": "Cm", "property": "point defect", "of": {"defect": "Ge on N's site", "site": ["N", "2a", 0.2004, 0, 0.0944]}, "method": {"name": "r²SCAN supercell at one k-point, searched from several starting structures in PBEsol, corrected for its size, and set against HSE06's band edges", "program": "VASP 6.6.1, with our DFT code for the band edges and the permittivity, and pydefect 0.10.1 for the correction"}, "notes": ["The remaining notes are on the crystal's structure and ground state.", "The gap in r²SCAN is typically 20 to 30% too narrow, by our tests."], "caution": "Some of these results are doubtful; see the notes after them.", "values": {"host_band_gap_eV": 2.76, "stable_charges": [2, 1, 0, -1], "further_charges_may_be_stable": true, "transition_levels": [{"charges": "+2/+1", "above_valence_band_eV": 0.23, "below_conduction_band_eV": 2.53}, {"charges": "+1/0", "above_valence_band_eV": 0.87, "below_conduction_band_eV": 1.89}, {"charges": "0/-1", "above_valence_band_eV": 2.01, "below_conduction_band_eV": 0.74}], "formation_energy_with_fermi_level_at_valence_band_top_eV": {"+3": 3.47, "+2": 3.29, "+1": 3.51, "0": 4.38, "-1": 6.4}, "formation_energy_with_fermi_level_in_mid_gap_eV": 4.38, "growth_for_these_energies": {"chemical_potentials_from_elements_at_0_K_eV": {"Ge": 0.0, "N": -0.75}, "in_equilibrium_with": ["elemental Ge", "solid Mg₃N₂ from the Materials Project"]}, "unpaired_electrons": {"+2": 1, "+1": 0, "0": 1, "-1": 0}, "capture_of_a_carrier": {"charge_before": -1, "captures": "hole", "zero_phonon_line_eV": 2.01, "relaxation_energy_eV": 0.49, "mean_phonon_energy_meV": 64, "huang_rhys_factor": 7.7, "classical_barrier_to_nonradiative_capture_eV": 1.18, "emission_peak_if_radiative_eV": 1.52, "emission_width_at_300_K_eV": 0.45}}, "structure": {"cell": {"a": 10.547, "b": 3.149, "c": 5.738, "beta": 98.56}, "sites": [["Mg", "2a", 0, 0, 0], ["Mg", "2a", 0.2491, 0, 0.7536], ["Ge", "2a", 0.4955, 0, 0.5144], ["Ge", "2a", 0.7463, 0, 0.2661], ["N", "2a", 0.2004, 0, 0.0944], ["N", "2a", 0.4428, 0, 0.7956], ["N", "2a", 0.6728, 0, 0.5405], ["N", "2a", 0.9296, 0, 0.3325]], "relaxed_in": "r²SCAN", "starting_structure": "a calculated one from the Alexandria database"}, "ground_state": {"method": "r²SCAN", "program": "our DFT code", "energy_above_hull_meV_per_atom": 99, "magnetic_order": "none"}, "notes_on_the_results": {"notes": ["Charges from +3 to −1 were calculated, in a supercell of 80 atoms whose images lie 10.5 Å apart. There, at one mean-value k-point, away from Γ, VASP relaxed 18 defect structures with PBEsol, and then, with r²SCAN, the best at each charge that the defect held. A relaxation stops, often at its first step in the second functional, once it is predicted to gain under 4 meV more in the first or 8 meV in the second, and that gain is counted. One that runs out of steps may have up to 50 meV left. The size correction (after Kumagai and Oba) uses a static permittivity of 7.8 to 10.1 by axis. Of three sites it is on the one that is lowest at a charge of −1, by 0.78 and 1.55 eV in PBEsol. Its other charges were started only there, and on another site its levels may differ. Of the four sites that N has, only three were calculated.", "Aligned by the mean electrostatic potential, HSE06's valence-band top lies 0.62 eV below r²SCAN's, and its conduction-band bottom 0.19 eV above r²SCAN's, whose gap is 1.94 eV with the supercell's settings. Unless it is said below, a deep level stays put while those edges move, so its depth changes by that edge's shift.", "At a charge of −1, it has 2 Ge at 2.23 Å and 2 Mg at 2.34 to 2.37 Å, where N had 2 Ge at 1.88 Å and 2 Mg at 2.10 Å, and lies 0.3 Å off the site. At a charge of 0, with one unpaired electron and 52% of the atoms' spin on one Ge, it has 2 Ge at 2.27 Å and 2 Mg at 2.36 to 2.48 Å, where N had 2 Ge at 1.88 Å and 2 Mg at 2.10 Å, and lies 0.3 Å off the site. At a charge of +1, it has 2 Ge at 2.32 Å and 2 Mg at 2.35 to 2.65 Å, where N had 2 Ge at 1.88 Å and 2 Mg at 2.10 Å, and lies 0.4 Å off the site. At a charge of +2, with one unpaired electron and 52% of the atoms' spin on one Ge, it has 1 N at 2.14 Å, 2 Ge at 2.34 to 2.58 Å and 2 Mg at 2.49 to 2.53 Å, where N had 2 Ge at 1.88 Å and 2 Mg at 2.10 Å, and lies 0.8 Å off the site, and one Mg atom has moved 1.0 Å away from the defect's site.", "At a charge of +3 it or the atoms near it can rearrange, but the best such structure that was found misses being stable by 0.18 eV where it comes nearest: it has 3 N at 2.19 to 2.33 Å, 1 Mg at 2.45 Å and 2 Ge at 2.55 to 2.61 Å, where N had 2 Ge at 1.88 Å and 2 Mg at 2.10 Å (of which 1 Mg is now 2.86 Å away), and lies 1.3 Å off the site, and one Mg atom has moved 1.6 Å away from the defect's site.", "By these energies the crystal can't form from N₂ at 1000 K and 1 bar (−1.03 eV for N), so the growth that needs the least of that gas is taken, whether or not it is the best.", "At a charge of −1 the defect can capture a hole from the valence-band top, which frees 2.01 eV. The atoms then move, by 1.4 amu^½ Å in mass-weighted distance, and give 0.49 eV to phonons, so the emission peaks at 1.52 eV. Of that relaxation, 0.18 eV is the correction for the cell's size, mostly for the ions' polarisation beyond it. The motion and its forces are only those within the cell. By the forces that set off that motion, the phonons' mean energy is 64 meV, and so the Huang–Rhys factor is 7.7. That makes the band 0.42 eV wide at half its height in the cold, and 0.45 eV at 300 K. The two states' parabolas cross 1.2 eV up, which is the classical barrier to capture without light. Any error in HSE06's gap passes into these energies. Stiff modes rule the phonons' mean energy, so the Huang–Rhys factor is a lower bound. The hole is taken from its band's edge, though by this method it first traps itself in this crystal, by 0.17 eV, which would lower the zero-phonon line by as much. In our tests in GaN, this method's emission peaks were 0.15 to 0.9 eV too low.", "That near the valence-band top, and at so high a charge, (+2/+1) may not lie in the gap at all, given the error of the correction for the cell's size.", "A separate search, for the crystal's doping limits, found this defect lower, with a formation energy at the valence-band top of 2.62 eV at a charge of +4, 2.12 eV at +3, 2.34 eV at +2 and 3.36 eV at +1, though perhaps on another site. So a stable charge or a level may be missing or wrong here.", "The size correction reaches 1.9 eV, so the energy at a charge of +3 is less sure. The level (+2/+1) lies inside r²SCAN's own valence band, and would leave the gap if it moved with that edge to HSE06's. By this method, the last hole at a charge of +2 is bound hardly more deeply, if at all, than one that traps itself in the perfect crystal, which gains 0.17 eV with its self-interaction avoided. So it may belong or pass to the host, and that charge may not be stable. Only the nearest neighbours are listed, so longer bonds may be left out. HSE06 often makes so wide a gap too narrow, by a few tenths of an eV or, in the widest, by over 2 eV, so levels may lie further from one edge or both than is given, and one just inside the true gap may be missed. The edges' error also passes into the formation energies of charged states, and of those with a shallow or localised carrier.", "The remaining notes are on the crystal's structure and ground state.", "The crystal lies 99 meV per atom above another structure of this formula, one from the Materials Project in space group Pna2_1."], "on_the_method": {"known_error": "This sort of defect wasn't checked systematically, but donors' levels deeper than 0.1 eV were 0.4 eV from measured ones on average, and anion vacancies' 0.6 eV; formation energies were 0.5 eV off for Schottky and Frenkel pairs, nearly all in halides, and a like calculation of neutral oxygen vacancies was 0.8 eV off."}}, "run_times": {"this_property": ["Our DFT code, r²SCAN single point (8 atoms, 96 k-points): 9 s on 4 vCPUs (Intel Xeon).", "Our DFT code, HSE06 single point with band energies (8 atoms, 96 k-points, bands at 2 k-points): 14 min on 16 vCPUs (Intel Xeon).", "Our DFT code, r²SCAN single point with band energies (8 atoms, 225 k-points, bands at 4 k-points): 12 s on 4 vCPUs (Intel Xeon).", "Our DFT code, r²SCAN DFPT Γ-point phonons, permittivity and Born charges with their ground state (8 atoms, 160 k-points, further k-points of its own for the field's response): 42 s on 16 vCPUs (Intel Xeon).", "pydefect, finite-size charge corrections, 20 runs: 2 s each on 4 vCPUs (AMD EPYC), summing to 40 s.", "Its runs, timed or not, include those on the perfect crystal, and any on an element, but not those behind its hull of competing phases."]}}